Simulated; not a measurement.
{"formula": "Sc3MgIn2", "space_group": "C2/m", "property": "surface energy and work function", "of": {"face": "(3 1 0)", "termination": "Sc3MgIn2, with Sc3MgIn2 at 2.53 Å beneath it as cut"}, "method": {"name": "r²SCAN on a slab", "program": "dft", "known_error": "In our r²SCAN tests on four faces of Fe and Ni, work functions were 0.25 to 1.0 eV too low, and Fe's mean surface energy matched measurement; other magnets' are untested."}, "notes": ["The slab was started in the crystal's magnetic order, and no other was tried at the face.", "The surface stress is rough: in our test on one face of a metal, it went from 0.8 to 1.9 N/m with the mesh and the thickness.", "The slab is bare and stoichiometric. A learned potential (PET-OMat) chose its cut and starting positions, from which r²SCAN relaxed it. A reconstruction may have been missed, and no other thickness was tried."], "caution": "Some of these results are doubtful; see the notes after them.", "values": {"surface_energy_J_per_m2": 1.13, "work_function_eV": 3.85, "tensile_surface_stress_averaged_over_directions_N_per_m": 0.8, "outer_atoms_move_out_from_slab_middle_A": {"Sc": {"least": -0.08, "greatest": 0.12}, "In": {"least": -0.08, "greatest": 0.17}, "Mg": 0.09}}, "structure": {"cell": {"a": 8.855, "b": 4.924, "c": 12.322, "beta": 93.01}, "sites": [["Sc", "4i", 0.0033, 0, 0.2516], ["Sc", "4i", 0.3312, 0, 0.5797], ["Sc", "4i", 0.3339, 0, 0.0802], ["Mg", "4i", 0.331, 0, 0.8313], ["In", "2a", 0, 0, 0], ["In", "2c", 0, 0, 0.5], ["In", "4i", 0.3359, 0, 0.3232]], "relaxed_in": "r²SCAN", "starting_structure": "a calculated one from the Alexandria database", "slab": {"atoms": 120, "thickness_A": 12.6, "surface_cell": {"a": 12.32, "b": 17.22, "gamma": 88.5}}}, "ground_state": {"method": "r²SCAN", "program": "dft", "energy_above_hull_meV_per_atom": 25, "magnetic_order": "antiferromagnetic"}, "notes_on_the_results": {"notes": ["Those differ slightly, which adds to the error of any difference between the runs, and can by itself fail a check.", "The cut breaks 15.1 Sc–In (3.03 to 3.14 Å), 9.4 Sc–Sc (3.42 to 3.70 Å), 7.5 Sc–Mg (3.07 to 3.11 Å), 5.7 Mg–In (3.40 to 3.59 Å) and 1.9 In–In (3.55 Å) bonds per nm², for the two new faces together.", "The remaining notes are on the crystal's structure and ground state.", "The crystal's relaxation began in space group P-3m1 with 12 atoms in the primitive cell, and didn't keep that symmetry.", "DFT often gives a metal weak moments that the real one lacks, so this one's may not be real."]}, "run_times": {"this_property": ["The learned potential PET-OMat, first guess at the structure, which DFT may not use (24 atoms): 10 s on 4 vCPUs (AMD EPYC).", "The learned potential PET-OMat, screening and relaxations of candidate slabs, 7 runs: from 9 s (at most 96 atoms) to 2.9 min (at most 96 atoms, 14 faces) on 16 vCPUs, summing to 5.8 min.", "r²SCAN relaxation in a fixed cell (120 atoms, 9 k-points, spin-polarised, cell with vacuum, 8 steps): 22 min on 16 vCPUs (Intel Xeon).", "r²SCAN relaxation in a fixed cell (120 atoms, 8 k-points, spin-polarised, cell with vacuum, 7 steps): 14 min on 32 vCPUs (Intel Xeon).", "r²SCAN single point, 6 runs (spin-polarised): from 2.7 min (24 atoms, 520 k-points) to 21 min (120 atoms, 18 k-points, cell with vacuum) on 16 vCPUs, summing to 71 min.", "r²SCAN relaxation in a fixed cell (72 atoms, 15 k-points, spin-polarised, cell with vacuum, 5 steps): 2.1 h on 16 vCPUs (AMD EPYC).", "Together these used 67 vCPU-hours.", "These runs were for 3 cuts of its faces together."]}}